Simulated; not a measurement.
{"formula": "Hf2TiRh3", "space_group": "Immm", "property": "relaxed structure and formation energy", "method": {"name": "r²SCAN", "program": "dft", "known_error": "On alloys and other crystals with few anions or none in our tests, it missed measured formation enthalpies by 0.05 eV per atom and volumes by 1.5% on average. Its competing phases and elements may have used one too. Put on one zero, their energies agreed within 0.13 meV per atom in nine of ten, but about one magnetic run in fifty ended in another state."}, "notes": ["A learned potential took the relaxation's first steps, and DFT finished it. No distortion of lower symmetry was looked for, except any that an order of spins or orbitals brings, so the crystal may be unstable against one.", "The values with spin–orbit coupling rest on a further run, with no atom moved. All the others leave it out.", "The hull is built from a list of measured and predicted phases of these elements, in the same method. Most of those were relaxed by a learned potential and then loosely by DFT, which in a few left the potential's cell as it was.", "In our tests the cohesive energies of 22 transition metals missed by 0.4 eV per atom on average, and a compound carries its elements' errors in proportion.", "The states at the Fermi level are averaged over about 0.1 eV.", "A label such as Rh1 counts that element's sites, in the structure's order.", "The formation energy is relative to hcp Hf, ω-Ti (lower in r²SCAN than its usual form) and fcc Rh.", "Our list of phases has no other structure of this formula, so none was compared."], "structure": {"cell": {"a": 3.144, "b": 4.334, "c": 14.681}, "sites": [["Hf", "4i", 0, 0, 0.3262], ["Ti", "2b", 0, 0.5, 0.5], ["Rh", "2d", 0.5, 0, 0.5], ["Rh", "4i", 0, 0, 0.1394]], "relaxed_in": "r²SCAN", "before_relaxation": {"source": "a guess, made by putting other elements into another crystal's structure, and relaxing or resizing it with learned potentials", "space_group": "Immm", "cell": {"a": 3.161, "b": 4.364, "c": 14.513}, "sites": [["Hf", "4i", 0, 0, 0.3257], ["Ti", "2b", 0, 0.5, 0.5], ["Rh", "2d", 0.5, 0, 0.5], ["Rh", "4i", 0, 0, 0.1396]]}}, "values": {"formation_energy_eV_per_atom": -0.917, "energy_above_hull_meV_per_atom": 0, "cohesive_energy_eV_per_atom": 6.54, "band_gap_eV": 0.0, "states_at_fermi_level_per_eV_per_atom": 0.44, "unenhanced_sommerfeld_coefficient_mJ_per_K2_per_mol_of_atoms": 1.03, "density_g_per_cm3": 11.85, "volume_Å3_per_atom": 16.67, "magnetic_order": "none", "formation_energy_with_spin_orbit_eV_per_atom": -0.92, "band_gap_with_spin_orbit_eV": 0.0, "states_at_fermi_level_with_spin_orbit_per_eV_per_atom": 0.45, "dimensions_of_bonding": 3, "is_polar": false, "nearest_neighbours_Å": {"Ti–Rh": 2.58, "Hf–Rh": 2.72}, "neighbours": {"Hf": "7 Rh (4 at 2.72, 1 at 2.74 and 2 at 3.00 Å), 6 Hf (2 at 3.14 and 4 at 3.49 Å) and 2 Ti at 3.35 Å", "Ti": "8 Rh (4 at 2.58 and 4 at 2.68 Å), 2 Ti at 3.14 Å and 4 Hf at 3.35 Å", "Rh1": "4 Ti at 2.68 Å, 6 Rh (4 at 2.98 and 2 at 3.14 Å) and 4 Hf at 3.00 Å", "Rh2": "2 Ti at 2.58 Å, 5 Hf (4 at 2.72 and 1 at 2.74 Å) and 4 Rh (2 at 2.98 and 2 at 3.14 Å)"}, "lowest_mixture_of_other_formulas": [{"formula": "HfRh", "space_group": "Cmcm", "share_of_atoms": 0.667, "formation_energy_eV_per_atom": -0.946, "structure_is_by_analogy": true}, {"formula": "TiRh", "space_group": "Cmcm", "share_of_atoms": 0.333, "formation_energy_eV_per_atom": -0.814, "structure_is_by_analogy": true}], "energy_above_that_mixture_meV_per_atom": -15}, "notes_on_the_results": {"notes": ["The relaxed crystal is itself among the listed phases, one built by analogy with a form of Zr₂TiRh₃.", "No lower state came from starting with parallel or opposed spins."]}, "run_times": {"relaxation_and_ground_state": ["The learned potential PET-MAD, first guess at the structure, which DFT may not use (6 atoms): 14 s on 4 vCPUs (Intel Xeon).", "r²SCAN single point, 9 runs: from 9 s (6 atoms, 96 k-points, spin-polarised) to 32 s (12 atoms, 168 k-points, spin-polarised, light settings) on 4 vCPUs (AMD EPYC), summing to 2.4 min.", "r²SCAN single point, 3 runs (12 atoms, spin-polarised, light settings): from 10 s (200 k-points) to 18 s (240 k-points) on 16 vCPUs (AMD EPYC), summing to 44 s.", "r²SCAN relaxation (6 atoms, 400 k-points, 7 steps): 28 s on 4 vCPUs (AMD EPYC).", "r²SCAN relaxation (6 atoms, 972 k-points, 6 steps): 16 s on 16 vCPUs (AMD EPYC).", "r²SCAN single point with band energies (6 atoms, 480 k-points, bands at 370 k-points): 10 s on 16 vCPUs (AMD EPYC).", "r²SCAN single point with density of states (6 atoms, 200 k-points, 1,600-point k-mesh for the density of states): 14 s on 4 vCPUs (AMD EPYC).", "r²SCAN+SOC single point with density of states (6 atoms, 200 k-points, 1,600-point k-mesh for the density of states): 26 s on 16 vCPUs (AMD EPYC).", "Together these used 39 vCPU-minutes."]}}